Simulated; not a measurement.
{"formula": "Fe2VAl", "space_group": "Fm-3m", "property": "dielectric response", "method": {"name": "r²SCAN perturbation theory, at 0 K", "program": "dft", "known_error": "In our tests against measurements, in r²SCAN, electronic permittivities over 5, in transition metals' compounds, were typically 16% too high (12 crystals), and static ones over 40 were from 6 to 130% too high, the largest worst (8, mostly measured at room temperature)."}, "notes": ["The indices and the reflectance, at normal incidence, hold well below the gap and above the vibrations, and the polarisability is by Clausius and Mossotti's relation.", "The listed frequencies are harmonic, at Γ and transverse, with each degenerate set given once. Stability away from Γ wasn't calculated.", "The remaining notes are on the crystal's structure and ground state.", "In an intermetallic compound, boride, carbide or silicide of a transition metal, the gap in r²SCAN can be too wide as well as too narrow."], "caution": "Some of these results are doubtful; see the notes after them.", "values": {"static_permittivity": 72.1, "electronic_permittivity": 33.2, "ionic_permittivity": 38.9, "refractive_index": 5.77, "principal_refractive_indices": [5.765, 5.765, 5.765], "birefringence": 0.0, "reflectance_below_the_gap": 0.496, "electronic_polarisability_Å3_per_formula_unit": 9.88, "static_permittivity_tensor": [[72.1, 0, 0], [0, 72.1, 0], [0, 0, 72.1]], "electronic_permittivity_tensor": [[33.2, 0, 0], [0, 33.2, 0], [0, 0, 33.2]], "born_charges_e": [{"site": "Fe", "mean": -5.41}, {"site": "V", "mean": 7.83}, {"site": "Al", "mean": 2.99}], "infrared_active_frequencies_cm-1": [253, 394], "permittivity_that_each_adds": [35.4, 3.43], "other_optical_frequencies_cm-1": [326], "highest_polar_longitudinal_frequency_cm-1": 436}, "structure": {"cell": {"a": 5.657}, "sites": [["Fe", "8c", 0.25, 0.25, 0.25], ["V", "4a", 0, 0, 0], ["Al", "4b", 0.5, 0.5, 0.5]], "relaxed_in": "r²SCAN", "starting_structure": "a calculated one from the Materials Project"}, "ground_state": {"method": "r²SCAN", "program": "dft", "energy_above_hull_meV_per_atom": 0, "magnetic_order": "none"}, "notes_on_the_results": {"notes": ["The k-mesh may be coarse for the vibrations. It wasn't refined further, since a small error in their forces would change the static permittivity by under 4%.", "The least direct gap is only 0.44 eV in r²SCAN, whose gaps are usually too narrow, so the electronic permittivity and the figures that follow from it may be too large. In our tests r²SCAN's ε∞ was 7% above measurement in GaAs, but 29% in Cu₂O, whose band edge has d states.", "Of the 38.9 that the ions add to the mean permittivity, 35.4 comes from the vibration at 253 cm⁻¹ (kinetic energy 70% V and 29% Fe) and 3.43 from that at 394 cm⁻¹ (86% Al and 12% Fe). The polar vibrations' mean frequency, weighted by what each adds and taken over inverse squares, is 260 cm⁻¹.", "The lowest optical vibration's kinetic energy is 70% V and 29% Fe, and the highest one's 86% Al and 12% Fe.", "With so narrow a gap the electronic permittivity can be far off.", "The structure's symmetry forbids piezoelectricity."]}, "run_times": {"this_property": ["r²SCAN DFPT Γ-point phonons, permittivity and Born charges with their ground state (4 atoms, 9×9×9 k-mesh, 9×9×9 k-mesh for the density and further k-points of its own for the field's response): 22 s on 4 vCPUs (AMD EPYC)."]}}